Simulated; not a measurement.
{"formula": "LaSnF7", "space_group": "P2_1/c", "property": "refractive index and optical absorption", "method": {"name": "r²SCAN by independent particles, moved to HSE06's gap, without excitons, local fields, phonons or spin–orbit coupling", "program": "dft", "known_error": "In our tests on 54 crystals with direct gaps over 1.2 eV, it missed the refractive index measured below the gap by 3% on average, while Abbe numbers were about a quarter too high, and absorption near the edge was often only half the measured."}, "notes": ["r²SCAN misplaces the f levels of La, so the transitions from or to them are unreliable.", "The onsets rest on HSE06's gap, which is too narrow in such halides, and leave out excitons, which lower a real edge and so take back part of that error. In our tests on five, that gap lay from 1.5 eV under the measured edge of absorption to 0.3 above it.", "The remaining notes are on the crystal's structure and ground state.", "The gap of a halide in r²SCAN is typically 25 to 35% too narrow, by our tests."], "structure": {"cell": {"a": 9.32, "b": 5.746, "c": 12.536, "beta": 118.23}, "sites": [["La", "4e", 0.1889, 0.2409, 0.2645], ["Sn", "4e", 0.2734, 0.7446, 0.0424], ["F", "4e", 0.0342, 0.7387, 0.9484], ["F", "4e", 0.037, 0.6008, 0.7313], ["F", "4e", 0.2592, 0.5523, 0.1678], ["F", "4e", 0.2697, 0.0219, 0.1335], ["F", "4e", 0.2833, 0.0414, 0.4585], ["F", "4e", 0.2878, 0.5571, 0.4196], ["F", "4e", 0.4876, 0.2344, 0.363]], "relaxed_in": "r²SCAN", "starting_structure": "a calculated one from the Materials Project"}, "values": {"refractive_index_at_long_wavelengths": 1.46, "electronic_permittivity": 2.13, "refractive_index_at_589_nm": 1.47, "refractive_index_at_589_nm_by_polarisation": {"nearly perpendicular to the ab plane": 1.46, "along b": 1.46, "at 9° from a": 1.47}, "birefringence_at_long_wavelengths": 0.012, "birefringence_at_589_nm": 0.012, "abbe_number": 83, "onset_of_direct_absorption_at_1_per_μm_eV": 8.02, "onset_above_band_gap_eV": 0.18, "onset_of_direct_absorption_at_10_per_μm_eV": 8.7, "direct_absorption_at_589_nm_per_μm": 0, "efficiency_of_an_ideal_solar_cell_0.5_μm_thick_by_direct_absorption_percent": 0.0}, "ground_state": {"method": "r²SCAN", "program": "dft", "energy_above_hull_meV_per_atom": 0, "magnetic_order": "none"}, "notes_on_the_results": {"notes": ["Every transition is moved up by 1.39 eV, which makes the least direct gap 7.83 eV, as in HSE06. That is also its band gap.", "The transition across r²SCAN's least direct gap, at Γ, is weak: its Kane energy 2|p|²/m is 0.13 eV, as a mean over polarisations. That is summed over the 2 transitions within about 0.03 eV of the lowest. The first transition at that point whose mean Kane energy is 1 eV or more lies 0.90 eV higher.", "Some polarisation reaches 1 per μm at 7.95 eV, and at 8.20 eV all of them do, a spread of 0.25 eV. The first polarisation lies nearly perpendicular to the ab plane and the last at 7° from a, 88° apart.", "Up to 15 eV, the mean ε₂, smoothed, has peaks of 1.8 at 9.3 eV, 2.9 at 11.5 eV and 2.7 at 13.1 eV."]}, "run_times": {"this_property": ["HSE06 single point (36 atoms, 12 k-points): 18 s on 16 vCPUs (AMD EPYC).", "r²SCAN single point with independent-particle optics, 2 runs (36 atoms, 36 k-points): 21 s (1 k-point for the optics, 128 empty bands) and 7.5 min (177 empty bands) on 16 vCPUs (AMD EPYC).", "Together these used 2.2 vCPU-hours."]}}